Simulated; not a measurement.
{"formula": "Sb2S3", "space_group": "Pnma", "property": "point defect", "of": {"defect": "Te on Sb's site", "site": ["Sb", "4c", 0.029, 0.25, 0.1734]}, "method": {"name": "HSE06 supercell at one k-point, with the atoms relaxed from where r²SCAN+rVV10 left them after a search in PBEsol, and corrected for its size, with r²SCAN+rVV10's changes of energy in a larger supercell of 120 atoms", "program": "VASP 6.6.1, with our DFT code for the band gap and the permittivities, and pydefect 0.10.1 for the correction", "known_error": "Twenty donors' levels were 0.13 eV from measured ones on average, but the eight deeper than 0.1 eV were 0.3 off and the worst 1.2; those tests had no larger supercell and no relaxation in the hybrid."}, "notes": ["Only the nearest neighbours are listed, so longer bonds may be left out. An element's sites are numbered in the order in which the structure lists them.", "The remaining notes are on the crystal's structure and ground state.", "The gap in r²SCAN+rVV10 is typically 20 to 30% too narrow, by our tests."], "caution": "The crystal's structure or ground state is in some doubt; see the notes after the results.", "values": {"host_band_gap_eV": 1.83, "stable_charges": [1, -1], "transition_levels": [{"charges": "+1/-1", "above_valence_band_eV": 1.08, "below_conduction_band_eV": 0.76}]}, "structure": {"cell": {"a": 11.472, "b": 3.841, "c": 11.215}, "sites": [["Sb", "4c", 0.029, 0.25, 0.1734], ["Sb", "4c", 0.3525, 0.25, 0.9652], ["S", "4c", 0.0496, 0.25, 0.6224], ["S", "4c", 0.2048, 0.25, 0.3092], ["S", "4c", 0.376, 0.25, 0.5607]], "relaxed_in": "r²SCAN+rVV10", "starting_structure": "a measured one from the Crystallography Open Database"}, "ground_state": {"method": "r²SCAN+rVV10", "program": "our DFT code", "energy_above_hull_meV_per_atom": 0, "magnetic_order": "none"}, "notes_on_the_results": {"notes": ["Charges from +1 to −1 were calculated, in a supercell of 60 atoms whose images lie 11.2 Å apart. There, at one mean-value k-point, away from Γ, VASP relaxed 24 defect structures with PBEsol, and then, with r²SCAN+rVV10, the best at each charge that the defect held. A relaxation stops, often at its first step in the second functional, once it is predicted to gain under 4 meV more in the first or 8 meV in the second, and that gain is counted. One that runs out of steps may have up to 50 meV left. The size correction (after Kumagai and Oba) uses a static permittivity of 11 to 124 by axis. Each of two sites of Sb had its own search through the charges. The numbers here are for the site Sb1, on which the defect costs least in r²SCAN+rVV10, to within 0.05 eV, at a charge of −1.", "VASP then relaxed the perfect cell and four of the defect's structures in HSE06, on the same lattice but without dispersion forces. The perfect cell's atoms moved by up to 0.04 Å, which gained 0.26 eV, and the defect's structures were given the same moves beforehand. The valence-band top is the perfect cell's highest level, moved by r²SCAN's step from its k-point to the true top. The gap of 1.83 eV is HSE06's by our DFT code on r²SCAN's structure, plus the 0.01 eV by which relaxing widened it at the cell's k-point. These values leave out spin–orbit coupling, which narrows the ground state's gap by 0.05 eV.", "With r²SCAN+rVV10, VASP also relaxed the states that are stable or nearly so in a larger supercell, of 120 atoms whose images lie 16.0 Å apart, and corrected them likewise. That changed their energies by +0.01 eV at +1, −0.01 eV at 0 and +0.03 eV at −1. HSE06 wasn't run in that cell, and its energies at those charges are given the same changes.", "As the Fermi level rises through the gap, the defect's charge goes from +1 to −1. (+1/−1) lies 1.08 eV above the valence-band top and 0.76 eV below the conduction-band bottom. It takes more than one electron at once (negative U), and there the charge 0 lies 0.20 eV higher.", "Counting from the valence-band top, the study from r²SCAN+rVV10's energies, in HSE06's gap of 1.82 eV on r²SCAN's structure, has (+1/−1) at 1.03 eV.", "At a charge of +1, it has 3 S at 2.38 to 2.43 Å, where Sb had 3 S at 2.49 to 2.52 Å. At a charge of −1, it has 2 S at 2.40 to 2.46 Å, where Sb had 3 S at 2.49 to 2.52 Å (of which 1 S is now 3.45 Å away), and lies 0.3 Å off the site, and one S atom has moved 0.8 Å away from the defect's site.", "The defect's own relaxation in HSE06 gained 0.01 eV at +1, 0.02 eV at 0 and 0.04 eV at −1.", "The following capture's numbers are only for information, and aren't settled, since one of its two states isn't counted as stable. At a charge of 0 the defect can capture an electron from the conduction-band bottom, which frees 0.96 eV. The atoms then move, by 4.1 amu^½ Å in mass-weighted distance, and give 0.57 eV to phonons, so the emission peaks at 0.39 eV. Of that relaxation, 0.14 eV is the correction for the cell's size, mostly for the ions' polarisation beyond it. The motion and its forces are only those within the cell. By the forces that set off that motion, the phonons' mean energy is 22 meV, and so the Huang–Rhys factor is 26. That makes the band 0.26 eV wide at half its height in the cold, and 0.42 eV at 300 K. The two states' parabolas cross 0.06 eV up, which is the classical barrier to capture without light. Any error in HSE06's gap passes into these energies. This capture is at the level (0/−1), 0.88 eV above the valence-band top and 0.96 eV below the conduction-band bottom. That isn't among the levels above, since the state at a charge of 0 misses being stable by 0.20 eV where it comes nearest. In that state, with one unpaired electron and 73% of the atoms' spin on one Te and one S, it has 2 S at 2.39 to 2.42 Å, where Sb had 3 S at 2.49 to 2.52 Å (of which 1 S is now 3.01 Å away).", "The levels on the other site are only for information, and are from r²SCAN+rVV10's energies in the first supercell, counted from HSE06's valence-band top. On Sb2 it costs 0.02 eV less in mid-gap, and has (+1/−1) at 1.21 eV.", "The remaining notes are on the crystal's structure and ground state.", "Only estimates put some other structures of this formula higher, so one may still be lower. They rest partly on a stored DFT result in ABINIT's r²SCAN, shifted by a fit to the scale of our DFT code's r²SCAN+rVV10, and partly on a structure that a learned potential relaxed, and DFT didn't."]}, "run_times": {"this_property": ["Our DFT code, r²SCAN single point, 2 runs (20 atoms): 10 s (20 k-points) and 14 s (90 k-points) on 4 vCPUs.", "Our DFT code, r²SCAN single point with band energies, 6 runs (20 atoms): from 13 s (48 k-points, bands at 4 k-points) to 35 s (20 k-points, bands at 16 k-points) on 4 vCPUs, summing to 2.1 min.", "Our DFT code, HSE06 single point with band energies (20 atoms, 32 k-points, bands at 2 k-points): 1.9 min on 32 vCPUs (AMD EPYC).", "Our DFT code, r²SCAN DFPT Γ-point phonons, permittivity and Born charges with their ground state (20 atoms, 32 k-points, further k-points of its own for the field's response): 2.3 min on 16 vCPUs (AMD EPYC).", "Our DFT code, r²SCAN DFPT Γ-point phonons with their ground state (20 atoms, 126 k-points): 2.0 min on 16 vCPUs (AMD EPYC).", "pydefect, finite-size charge corrections, 37 runs: 2 to 4 s each on 4 vCPUs, summing to 95 s.", "Its runs, timed or not, include those on the perfect crystal, and the semilocal search for the defect's structures."]}}